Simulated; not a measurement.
{"formula": "In2O3", "space_group": "Ia-3", "property": "point defect", "of": {"defect": "Mg on In's site", "site": ["In", "24d", 0.2839, 0, 0.25]}, "method": {"name": "r²SCAN supercell at one k-point, searched from several starting structures in PBEsol, corrected for its size, and set against HSE06's band edges, with the energies of the states that are stable or nearly so from a larger supercell of 160 atoms", "program": "VASP 6.6.1, with our DFT code for the band edges and the permittivity, and pydefect 0.10.1 for the correction", "known_error": "Twenty-four acceptors' levels were 0.26 eV from measured ones on average, and mostly too deep, and localised holes were up to 0.8 eV too deep; formation energies were 0.5 eV off for Schottky and Frenkel pairs, nearly all in halides, and a like calculation of neutral oxygen vacancies was 0.8 eV off; those tests had no larger supercell, with which 21 acceptors' error fell from 0.22 to 0.16 eV."}, "notes": ["O₂ is taken as no richer than at 1000 K and 1 bar, and all else is at 0 K.", "The remaining notes are on the crystal's structure and ground state.", "The gap of an oxide of Zn, Cd, In or tetravalent Sn in r²SCAN is often half the real one."], "caution": "Some of these results are doubtful; see the notes after them.", "values": {"host_band_gap_eV": 2.6, "stable_charges": null, "transition_levels": [{"charges": "0/-1", "above_valence_band_eV": null, "below_conduction_band_eV": null}], "formation_energy_with_fermi_level_at_valence_band_top_eV": {"0": null, "-1": 2.91}, "formation_energy_with_fermi_level_in_mid_gap_eV": 1.62, "growth_for_these_energies": {"favours_the_defect": "most", "chemical_potentials_from_elements_at_0_K_eV": {"Mg": -4.85, "In": -2.98}, "in_equilibrium_with": ["O₂ gas at 1000 K and 1 bar", "solid MgO from the Materials Project"]}, "unpaired_electrons": {"0": 1, "-1": 0}}, "structure": {"cell": {"a": 10.158}, "sites": [["In", "8a", 0, 0, 0], ["In", "24d", 0.2839, 0, 0.25], ["O", "48e", 0.0954, 0.1402, 0.6321]], "relaxed_in": "r²SCAN", "starting_structure": "a measured one from the Crystallography Open Database"}, "ground_state": {"method": "r²SCAN", "program": "our DFT code", "energy_above_hull_meV_per_atom": 0, "magnetic_order": "none"}, "notes_on_the_results": {"notes": ["Charges from +3 to −1 were calculated, in a supercell of 80 atoms whose images lie 10.2 Å apart. There, at one mean-value k-point, away from Γ, VASP relaxed 49 defect structures with PBEsol, and then, with r²SCAN, the best at each charge that the defect held. A relaxation stops, often at its first step in the second functional, once it is predicted to gain under 4 meV more in the first or 8 meV in the second, and that gain is counted. One that runs out of steps may have up to 50 meV left. The size correction (after Kumagai and Oba) uses a static permittivity of 10.5. Each of two sites of In had its own search through the charges. The numbers here are for the site In2, on which the defect costs least in r²SCAN, to within 0.05 eV, at a charge of +1.", "Aligned by the mean electrostatic potential, HSE06's valence-band top lies 0.72 eV below r²SCAN's, and its conduction-band bottom 0.21 eV above r²SCAN's, whose gap is 1.66 eV with the supercell's settings. Unless it is said below, a deep level stays put while those edges move, so its depth changes by that edge's shift.", "With r²SCAN, VASP also relaxed the states that are stable or nearly so in a larger supercell, of 160 atoms whose images lie 14.4 Å apart, and corrected them likewise. That changed their energies by −0.01 eV at +1, 0.00 eV at 0, +0.07 eV at 0 with the hole trapped, +0.01 eV at 0 with the hole trapped in another way and +0.01 eV at −1. The results include those changes, while the structures, the relaxation that follows a capture and any other state's energy are the first cell's. Counting from the valence-band top, the first cell alone gave (+1/−1) at 1.10 eV. Not all of that is settled.", "At a charge of −1, it has 6 O at 2.07 to 2.21 Å, where In had 6 O at 2.14 to 2.23 Å. At a charge of +1, it has 6 O at 2.05 to 2.11 Å, where In had 6 O at 2.14 to 2.23 Å, and 2 O atoms have moved 0.7 Å off their sites.", "The following capture's numbers are only for information, and aren't settled, since the energy of one of its two charges isn't. At a charge of 0 the defect can capture an electron from the conduction-band bottom, which frees 1.60 eV. The atoms then move, by 2.3 amu^½ Å in mass-weighted distance, and give 0.94 eV to phonons, so the emission peaks at 0.66 eV. Of that relaxation, 0.28 eV is the correction for the cell's size, mostly for the ions' polarisation beyond it. The motion and its forces are only those within the cell. By the forces that set off that motion, the phonons' mean energy is 49 meV, and so the Huang–Rhys factor is 19. That makes the band 0.50 eV wide at half its height in the cold, and 0.59 eV at 300 K. The two states' parabolas cross 0.11 eV up, which is the classical barrier to capture without light. Any error in HSE06's gap passes into these energies. This capture is at the level (0/−1), 0.99 eV above the valence-band top and 1.60 eV below the conduction-band bottom. That isn't among the levels above, since the state at a charge of 0 misses being stable by 0.11 eV where it comes nearest. In that state the hole traps itself. 55% of its orbital is on one O, with 18% on another O nearby. The first O's bond to Mg, of 2.07 Å, hardly changes, and its 3 bonds to In, of 2.17 to 2.21 Å, lengthen by between 0.08 and 0.28 Å. The O moves 0.19 Å relative to those neighbours.", "The levels on the other site are only for information, and are from r²SCAN's energies in the first supercell, counted from HSE06's valence-band top. On In1 it costs 0.05 eV less in mid-gap, and has (+2/+1) at 0.28 eV; (+1/0) unsettled at 0.43 eV; (0/−1) at 0.87 eV.", "At a charge of +1, but for the move of the valence-band top to HSE06's, holes are bound hardly more deeply than in the perfect crystal, if at all, and may lie on the host. So that charge isn't counted. The charge 0 misses being stable by 0.12 eV. But its hole is taken to move with the valence-band top from r²SCAN to HSE06, which adds 0.72 eV, while those at +1 aren't, in much the same structure. So it may be stable, and its energy and levels aren't settled. Whether a charge more positive than 0 is stable isn't known, since that turns on an energy that this method can't give.", "These numbers aren't settled, and are only for information. The charges that came out stable are +1 and −1. With the Fermi level at the valence-band top, the formation energy came out at 0.70 eV at a charge of +1 and 1.92 eV at 0. A localised carrier's energy is from an orbital of the distorted cell without it, and moves with its band edge from r²SCAN to HSE06. Counted from the valence-band top, the runs put the level (+1/−1) at 1.11 eV.", "This Mg has no valence electron left to give once the defect's charge is −1, so at +1 the further holes are on the host's atoms, some of which may have formed a new bond. Only the nearest neighbours are listed, so longer bonds may be left out. An element's sites are numbered in the order in which the structure lists them. HSE06 often makes so wide a gap too narrow, by a few tenths of an eV or, in the widest, by over 2 eV, so levels may lie further from one edge or both than is given, and one just inside the true gap may be missed. The edges' error also passes into the formation energies of charged states, and of those with a shallow or localised carrier."]}, "run_times": {"this_property": ["Our DFT code, r²SCAN single point (40 atoms, 3×3×3 k-mesh): 7 s on 4 vCPUs (AMD EPYC).", "Our DFT code, HSE06 single point with band energies (40 atoms, 3×3×3 k-mesh, bands at 4 k-points): 1.7 min on 32 vCPUs (AMD EPYC).", "Our DFT code, r²SCAN single point with band energies (40 atoms, 32 k-points, bands at 4 k-points): 18 s on 4 vCPUs (AMD EPYC).", "Our DFT code, r²SCAN DFPT Γ-point phonons, permittivity and Born charges with their ground state (40 atoms, 3×3×3 k-mesh, 3×3×3 k-mesh for the density and further k-points of its own for the field's response): 2.6 min on 16 vCPUs (AMD EPYC).", "pydefect, finite-size charge corrections, 70 runs: 1 to 4 s each on 4 vCPUs, summing to 2.6 min.", "Its runs, timed or not, include those on the perfect crystal, and any on an element, but not those behind its hull of competing phases."]}}